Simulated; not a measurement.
{"material": "amorphous SiO₂/largely crystalline HfO₂ with an oxide layer of B, at 10.9×10¹⁴ cations/cm²", "family": "thinner and thicker dipole layers between amorphous silica and largely crystalline hafnia", "design": {"dopant": "B", "codopant": null, "share": 50, "cations": 12}, "added_cations_1e14_per_cm2": {"B": 10.88}, "method": "Learned potentials made this structure. NEP89 quenched the two films, and PET-MAD relaxed them, and then, with every mass set to 25 u, melted the middle of the stack at 5000 K, held it at 3200 K for 4.5 ps, cooled it to 1400 K in 9 ps and then to 100 K, and relaxed it. r²SCAN at 500 eV (PAW, Γ point, dipole correction) then relaxed it for up to 12 steps, towards 0.12 eV/Å. Atoms tagged 0 stayed where the potentials put them, and those tagged 2 moved as one body. The undoped stacks' and crystalline oxides' values were calculated beforehand in the DFT code, with the same PAW files. A threshold shift is the vacuum step of a blank, which is the same stack with a layer of HfO₂, less this stack's. The blank's layer has as many cations as this one. What HSE06 adds to the blank is taken from a blank with eight. No cell was tested for whether bonds still join the silica to the hafnia.", "check_against_measurements": "At this dose the method failed its check. With La, Al and Y, mean shifts from the blank were 0.37 V off, where predicting no shift gives 0.29, though the three came out in the measured order. From the stack with no layer, which wasn't the check's zero, they were 0.20 V off. The measured values were interpolated or scaled from other doses, and the other elements and quantities are unchecked at this one. No measured shift was compared for B.", "limits": "There is no silicon channel, gate metal or fixed charge, and the layer was put at the interface by hand. The potentials have no explicit long-range electrostatics. PET-MAD's energies favour large dipoles more than r²SCAN's do, so it probably exaggerates differences between layers. The slab's free faces can set its gap. The melt's height is fixed by an assumed volume for each oxide, which the added thickness mostly repeats.", "note": "This is one small glass. Its step scatters from glass to glass by 0.6 to 1.2 V, depending on the layer, so only the mean of many is a prediction. A state's shares are as the DFT code divides it among the atoms, and another division would give other shares.", "zero_of_the_shifts": "The blank only adds HfO₂ to HfO₂, which should shift nothing, yet its vacuum step lies 0.41 ± 0.05 V from that of the stack with no layer, for an unknown cause. So the zero of these shifts is unsure by about that much, and those from the blank were mostly more negative than the measured ones. This layer's mean shift is negative from the blank and positive from the stack with no layer, so the calculation doesn't show which way it moves a threshold.", "threshold_shift_of_all_cells_V": {"mean": -0.184, "standard_error": 0.105, "cells": 127, "mean_from_the_stack_with_no_layer": 0.22}, "r2SCAN": {"vacuum_step_hafnia_less_silica_eV": 1.057, "slab_gap_eV": 1.059, "highest_filled_state_shares": {"O": 0.95, "Si": 0.0, "Hf": 0.04, "B": 0.01}, "lowest_empty_state_shares": {"O": 0.45, "Si": 0.55, "Hf": 0.0, "B": 0.0}, "threshold_shift_V": -2.456, "largest_force_left_eV_per_angstrom": 0.53, "dopants": {"B": {"effective_coordination_number": 2.85, "oxygen_bond_angstrom": 1.362, "share_of_its_oxygens_on_Si": 0.04, "share_of_its_oxygens_on_Hf": 0.7}}, "Si_O_Si_bridges": 47, "oxygens_on_one_Si": 1, "O_O_bonds": 0}, "structure_from_the_learned_potentials": {"cell_angstrom": [10.5, 10.5, 30.0], "elements": "O Si O O O Si Si Si Si O O Si O O Si O O Si O O O Si O O O O O Si Si Si O O O O O Si O Si O Si O O O Si Si O O O Si Si O O Si O Si O O O O O O Si O O Si O O O O O O Si Hf O O Hf O Hf O Hf O O Hf O Hf O O O O O Hf Hf Hf O O Hf O O O Hf O Hf O Hf O O O O Hf Hf Hf Hf O Hf O O O Hf O O O O O Hf O Hf O O O O Hf O O O O Hf O O O O O Hf O O O O O O B B B B B B B O B O O O B O B O O O O O B B O O O O", "tags": "000101101000011110101101111000110100010111000001100111101000011001010111222211211122221111112221221122221111221112222112212122111112211121222211111111111111111111111111111111", "positions_angstrom": [[9.705, 2.914, 5.41], [5.353, 4.503, 6.821], [2.316, 9.972, 5.935], [6.172, 3.694, 10.689], [0.91, 6.389, 7.751], [9.278, 6.184, 11.926], [5.347, 10.427, 11.819], [0.956, 6.766, 6.152], [1.677, 7.056, 11.749], [6.154, 0.969, 8.017], [7.594, 1.298, 5.848], [10.492, 2.656, 8.561], [0.578, 3.699, 7.465], [7.809, 8.62, 10.418], [4.969, 2.654, 10.983], [1.574, 7.299, 10.127], [3.851, 10.319, 12.39], [9.18, 1.547, 6.187], [5.316, 10.074, 10.204], [6.654, 5.392, 6.442], [1.166, 3.61, 11.772], [2.559, 9.735, 13.151], [1.204, 1.643, 8.938], [1.207, 0.178, 12.98], [8.219, 7.254, 12.605], [5.755, 1.088, 14.778], [9.2, 4.552, 12.154], [7.882, 5.614, 7.447], [3.874, 9.891, 6.472], [2.011, 6.292, 8.936], [0.232, 6.696, 12.35], [6.421, 6.302, 10.074], [5.508, 2.968, 6.304], [2.651, 5.799, 12.01], [10.183, 0.298, 5.837], [0.75, 9.684, 6.4], [4.953, 0.424, 5.769], [7.782, 7.158, 9.727], [9.308, 1.839, 7.785], [2.46, 4.407, 11.23], [0.269, 10.258, 10.635], [3.726, 3.482, 11.56], [0.666, 5.363, 5.328], [6.073, 1.426, 6.451], [3.725, 6.947, 6.634], [9.153, 5.271, 6.603], [5.13, 4.514, 8.442], [2.22, 4.819, 9.639], [10.098, 3.334, 11.543], [10.303, 4.247, 6.144], [4.221, 5.457, 6.176], [9.894, 3.24, 9.917], [0.8, 0.155, 9.249], [9.116, 9.78, 12.5], [6.317, 4.772, 9.528], [3.804, 10.355, 8.036], [9.791, 1.83, 12.112], [2.442, 7.147, 5.698], [4.506, 8.368, 6.397], [0.769, 9.697, 8.034], [0.193, 8.203, 5.935], [7.885, 8.78, 12.066], [6.496, 9.503, 12.496], [7.91, 7.113, 8.098], [4.909, 0.551, 8.986], [2.225, 8.382, 12.375], [7.689, 4.542, 8.668], [4.353, 1.916, 9.652], [3.37, 6.848, 8.23], [2.918, 9.552, 14.681], [9.075, 6.37, 10.32], [10.32, 0.3, 12.192], [0.866, 6.439, 24.233], [0.858, 2.436, 22.665], [0.866, 4.962, 22.849], [4.364, 1.185, 24.245], [9.675, 2.667, 17.206], [0.787, 0.782, 17.098], [2.616, 5.288, 24.665], [0.913, 0.322, 20.55], [2.088, 9.831, 16.831], [5.249, 9.378, 18.815], [6.114, 3.848, 23.139], [6.116, 0.036, 24.672], [0.862, 1.182, 24.245], [7.862, 10.215, 22.851], [7.828, 2.291, 19.36], [2.623, 9.638, 21.006], [5.748, 9.089, 21.032], [2.84, 4.241, 21.1], [5.738, 3.02, 15.331], [4.19, 0.501, 20.799], [7.864, 6.438, 24.236], [4.361, 7.685, 22.658], [0.864, 10.217, 22.844], [6.288, 1.19, 18.562], [2.613, 2.478, 24.62], [7.859, 2.438, 22.66], [5.506, 7.865, 16.924], [9.338, 8.638, 18.948], [6.117, 7.728, 24.613], [7.863, 1.186, 24.244], [4.365, 10.213, 22.856], [2.614, 3.846, 23.144], [9.912, 1.766, 20.696], [6.286, 4.534, 21.026], [1.852, 2.105, 16.05], [3.802, 3.107, 15.104], [6.114, 9.1, 23.141], [9.613, 9.102, 23.13], [6.698, 6.339, 17.693], [2.66, 3.094, 19.43], [7.675, 7.725, 18.61], [4.365, 6.432, 24.24], [2.608, 7.731, 24.61], [9.606, 2.482, 24.621], [7.86, 7.688, 22.65], [0.995, 6.017, 20.75], [2.73, 6.766, 20.472], [9.615, 5.293, 24.663], [4.363, 4.962, 22.85], [7.894, 10.326, 19.072], [9.614, 7.733, 24.6], [4.384, 5.72, 20.738], [4.361, 2.434, 22.66], [2.613, 9.099, 23.136], [3.118, 3.659, 17.295], [10.27, 7.202, 19.95], [1.084, 1.979, 18.801], [6.119, 1.092, 20.765], [9.698, 3.148, 19.221], [9.615, 0.038, 24.661], [6.114, 5.286, 24.664], [9.606, 9.687, 21.043], [4.28, 1.647, 19.055], [8.139, 0.775, 20.824], [2.61, 0.036, 24.664], [7.429, 4.947, 18.98], [7.864, 4.965, 22.848], [0.866, 7.687, 22.647], [6.111, 2.479, 24.614], [9.612, 3.85, 23.144], [9.318, 4.222, 15.419], [0.852, 4.437, 19.481], [5.41, 7.101, 19.674], [7.66, 10.307, 15.425], [9.936, 0.3, 15.734], [4.186, 4.667, 18.984], [6.356, 0.214, 15.582], [8.692, 0.706, 15.459], [5.838, 5.57, 13.624], [2.884, 2.93, 16.07], [2.066, 9.132, 15.689], [0.144, 7.562, 16.102], [9.178, 5.543, 15.808], [10.078, 8.132, 17.166], [5.547, 8.449, 19.865], [7.985, 5.948, 16.282], [5.371, 6.64, 13.25], [5.204, 4.867, 16.793], [4.247, 4.464, 17.617], [6.333, 4.421, 13.982], [9.155, 3.013, 15.986], [0.336, 10.135, 18.802], [1.219, 8.099, 15.4], [8.437, 2.07, 15.247], [5.748, 10.298, 16.807], [10.257, 6.338, 15.582], [5.483, 9.064, 17.439], [7.502, 4.602, 20.289], [6.338, 2.46, 17.095], [8.835, 4.327, 20.743], [5.658, 1.53, 11.91], [2.526, 1.632, 20.856]]}, "structure_after_r2SCAN": {"cell_angstrom": [10.5, 10.5, 30.0], "elements": "O Si O O O Si Si Si Si O O Si O O Si O O Si O O O Si O O O O O Si Si Si O O O O O Si O Si O Si O O O Si Si O O O Si Si O O Si O Si O O O O O O Si O O Si O O O O O O Si Hf O O Hf O Hf O Hf O O Hf O Hf O O O O O Hf Hf Hf O O Hf O O O Hf O Hf O Hf O O O O Hf Hf Hf Hf O Hf O O O Hf O O O O O Hf O Hf O O O O Hf O O O O Hf O O O O O Hf O O O O O O B B B B B B B O B O O O B O B O O O O O B B O O O O", "tags": "000101101000011110101101111000110100010111000001100111101000011001010111222211211122221111112221221122221111221112222112212122111112211121222211111111111111111111111111111111", "positions_angstrom": [[9.705, 2.914, 5.41], [5.353, 4.503, 6.821], [2.316, 9.972, 5.935], [6.152, 3.672, 10.685], [0.91, 6.389, 7.751], [9.237, 6.181, 11.943], [5.286, 10.396, 11.854], [0.956, 6.766, 6.152], [1.654, 7.079, 11.772], [6.154, 0.969, 8.017], [7.594, 1.298, 5.848], [10.492, 2.656, 8.561], [0.578, 3.699, 7.465], [7.773, 8.625, 10.412], [4.934, 2.644, 10.986], [1.597, 7.311, 10.136], [3.845, 10.252, 12.54], [9.18, 1.547, 6.187], [5.226, 10.064, 10.225], [6.654, 5.392, 6.442], [1.122, 3.611, 11.755], [2.469, 9.769, 13.238], [1.204, 1.643, 8.938], [1.188, 0.27, 12.88], [8.155, 7.247, 12.583], [4.863, 2.014, 14.782], [9.152, 4.546, 12.146], [7.882, 5.614, 7.447], [3.874, 9.891, 6.472], [2.011, 6.292, 8.936], [0.2, 6.678, 12.33], [6.412, 6.288, 10.06], [5.508, 2.968, 6.304], [2.615, 5.804, 12.024], [10.183, 0.298, 5.837], [0.75, 9.684, 6.4], [4.953, 0.424, 5.769], [7.768, 7.16, 9.734], [9.308, 1.839, 7.785], [2.422, 4.414, 11.244], [0.167, 10.281, 10.596], [3.69, 3.486, 11.536], [0.666, 5.363, 5.328], [6.073, 1.426, 6.451], [3.725, 6.947, 6.634], [9.153, 5.271, 6.603], [5.13, 4.514, 8.442], [2.202, 4.824, 9.641], [10.053, 3.336, 11.537], [10.303, 4.247, 6.144], [4.221, 5.457, 6.176], [9.88, 3.253, 9.9], [0.799, 0.154, 9.253], [9.121, 9.742, 12.498], [6.315, 4.755, 9.536], [3.804, 10.355, 8.036], [9.704, 1.835, 12.074], [2.442, 7.147, 5.698], [4.506, 8.368, 6.397], [0.769, 9.697, 8.034], [0.193, 8.203, 5.935], [7.858, 8.789, 12.066], [6.534, 9.6, 12.493], [7.91, 7.113, 8.098], [4.909, 0.551, 8.986], [2.117, 8.404, 12.469], [7.689, 4.542, 8.668], [4.352, 1.929, 9.623], [3.37, 6.848, 8.23], [2.552, 9.724, 14.816], [9.055, 6.37, 10.327], [10.263, 0.316, 12.174], [0.058, 7.198, 24.164], [0.05, 3.196, 22.596], [0.058, 5.722, 22.78], [3.556, 1.944, 24.176], [8.815, 3.48, 17.136], [-0.05, 1.604, 16.973], [1.808, 6.048, 24.596], [0.107, 1.122, 20.468], [1.316, 10.733, 16.568], [4.388, 10.262, 18.813], [5.305, 4.608, 23.07], [5.308, 0.796, 24.602], [0.054, 1.941, 24.176], [7.054, 10.975, 22.782], [6.99, 3.135, 19.325], [1.834, 10.496, 20.941], [5.007, 9.882, 20.993], [2.038, 5.062, 21.035], [4.871, 3.956, 15.327], [3.354, 1.42, 20.803], [7.056, 7.197, 24.167], [3.553, 8.445, 22.588], [0.056, 10.976, 22.774], [5.455, 2.076, 18.537], [1.805, 3.238, 24.55], [7.051, 3.198, 22.59], [4.576, 8.778, 16.901], [8.533, 9.469, 18.875], [5.308, 8.487, 24.544], [7.055, 1.946, 24.174], [3.557, 10.972, 22.787], [1.806, 4.606, 23.074], [9.098, 2.566, 20.621], [5.44, 5.354, 20.957], [0.953, 2.991, 15.922], [2.934, 3.984, 15.014], [5.306, 9.859, 23.072], [8.805, 9.862, 23.06], [5.79, 7.253, 17.64], [1.796, 3.944, 19.347], [6.86, 8.581, 18.504], [3.557, 7.192, 24.171], [1.8, 8.49, 24.541], [8.798, 3.242, 24.552], [7.052, 8.447, 22.581], [0.167, 6.846, 20.715], [1.894, 7.592, 20.43], [8.807, 6.053, 24.594], [3.555, 5.721, 22.781], [7.087, 11.171, 19.005], [8.806, 8.493, 24.531], [3.554, 6.548, 20.688], [3.553, 3.194, 22.591], [1.805, 9.858, 23.066], [2.241, 4.51, 17.204], [9.462, 8.022, 19.868], [0.263, 2.8, 18.678], [5.303, 1.907, 20.716], [8.871, 3.95, 19.163], [8.807, 0.798, 24.592], [5.306, 6.046, 24.595], [8.805, 10.483, 20.956], [3.464, 2.547, 19.039], [7.319, 1.565, 20.77], [1.801, 0.796, 24.595], [6.476, 5.823, 18.88], [7.056, 5.725, 22.779], [0.058, 8.447, 22.578], [5.303, 3.239, 24.545], [8.804, 4.61, 23.075], [8.313, 5.099, 15.439], [0.009, 5.241, 19.464], [4.56, 7.954, 19.602], [6.757, 11.187, 15.406], [9.072, 1.111, 15.626], [3.31, 5.544, 18.886], [5.464, 1.13, 15.578], [7.823, 1.551, 15.387], [5.287, 6.286, 13.239], [2.004, 3.795, 15.97], [1.437, 9.729, 15.675], [-0.659, 8.338, 16.052], [8.192, 6.447, 15.724], [9.297, 8.957, 17.095], [4.709, 9.298, 19.83], [6.997, 6.914, 16.121], [5.06, 7.342, 12.635], [4.306, 5.723, 16.684], [3.357, 5.323, 17.531], [5.546, 5.159, 13.81], [8.254, 3.854, 15.948], [-0.44, 10.948, 18.694], [0.546, 8.722, 15.432], [7.586, 2.911, 15.17], [4.854, 11.204, 16.796], [9.311, 7.196, 15.47], [4.585, 9.973, 17.432], [6.628, 5.443, 20.176], [5.502, 3.347, 17.054], [7.97, 5.183, 20.588], [5.581, 1.504, 11.905], [1.658, 2.493, 20.78]]}, "run_times": ["melt and quench of 2 cells with the learned potential PET-MAD, 64 runs (174 atoms): 2,327 to 4,877 s each on 4 vCPUs (AMD EPYC, Intel Xeon).", "r²SCAN relaxation, 128 runs (174 atoms): 106 to 581 s each on 16 vCPUs (AMD EPYC, Intel Xeon).", "HSE06 single point, 4 runs (174 atoms): 406 to 969 s each on 16 vCPUs (AMD EPYC, Intel Xeon)."]}